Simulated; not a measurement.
{"formula": "TaNi2Sb2", "space_group": "Pnma", "property": "Mössbauer parameters", "of": {"nucleus": "121Sb"}, "method": {"name": "r²SCAN+rVV10", "program": "dft", "known_error": "In our tests its isomer shifts missed 16 measured ones by 0.5 mm/s on average, and its quadrupole couplings missed 83 measured ones of various elements, three of them Sb's, by 10% in the median."}, "notes": ["The parameters are for atoms at rest. Velocities are for the γ ray of 37.13 keV. The coupling is eQVzz, for the ground level's tabulated quadrupole moment Q of −543 mb (Stone, IAEA, INDC(NDS)-0833, 2021). A site's number counts its element's sites in the structure's order.", "The isomer shift is against InSb, from the density at the nucleus by a straight line that is fitted to the measured shifts of 16 sites. In our tests that line put InSb itself at +0.47 mm/s, and not at zero. How well it ranks similar crystals hasn't been tested.", "Spin–orbit coupling is left out, which can move the gradients at and beside Ta and Sb. In our tests it moved some heavy elements' by next to nothing, and Bi's in Bi₂Se₃ by over half."], "values": {"sites": {"Sb1": {"isomer_shift_mm_per_s": -2.28, "quadrupole_coupling_mm_per_s": 9.55, "Vzz_1e21_V_per_m2": -21.8, "asymmetry": 0.04, "Vzz_axis": "along c"}, "Sb2": {"isomer_shift_mm_per_s": -2.12, "quadrupole_coupling_mm_per_s": 10.67, "Vzz_1e21_V_per_m2": -24.3, "asymmetry": 0.35, "Vzz_axis": "along c"}}, "mean_isomer_shift_mm_per_s": -2.2}, "structure": {"cell": {"a": 6.444, "b": 3.252, "c": 18.212}, "sites": [["Ta", "4c", 0.1076, 0.25, 0.2277], ["Ni", "4c", 0.0905, 0.25, 0.6864], ["Ni", "4c", 0.1954, 0.25, 0.8154], ["Sb", "4c", 0.1036, 0.25, 0.4002], ["Sb", "4c", 0.3908, 0.25, 0.5899]], "relaxed_in": "r²SCAN+rVV10", "starting_structure": "a guess, made by putting other elements into another crystal's structure, and relaxing or resizing it with learned potentials"}, "ground_state": {"method": "r²SCAN+rVV10", "program": "dft", "energy_above_hull_meV_per_atom": 92, "magnetic_order": "none"}, "notes_on_the_results": {"notes": ["By Löwdin's projections, Sb1's valence shell holds 1.82 s and 3.31 p electrons, of which the p orbital along the axis of Vzz holds 1.27 electrons, and the two across it 1.02 each on average; Sb2's valence shell holds 1.81 s and 3.37 p electrons, of which the p orbital along the axis of Vzz holds 1.29 electrons, and the two across it 1.04 each on average. These counts move charge from anions to cations, so they compare only between sites with like neighbours, and to about 0.03 electron. In our tests such counts followed large changes of a gradient, but not always those of about 10%. In a few test crystals an s electron was worth about −19 mm/s of shift, and a p electron +1."]}, "run_times": {"this_property": ["r²SCAN+rVV10 single point with electric field gradients, 2 runs (20 atoms): 25 s (220 k-points) and 54 s (528 k-points) on 16 vCPUs (Intel Xeon).", "r²SCAN+rVV10 single point (20 atoms, 220 k-points): 45 s on 16 vCPUs (Intel Xeon).", "Together these used 33 vCPU-minutes."]}}